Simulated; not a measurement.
{"formula": "Hf3TiO8", "space_group": "P-1", "property": "band gap", "method": {"name": "HSE06, without phonons or spin–orbit coupling, but for the values that name the coupling", "program": "dft"}, "notes": ["HSE06's band edges were sought on its k-mesh, at points where the ground state's bands lie at or near their edges, and where its own levels pointed to a narrower gap. So a place that symmetry doesn't fix is usually taken from those bands, and is only rough.", "The change that spin–orbit coupling makes to the gap is from HSE06 made self-consistent with it.", "Coordinates of k are in the reciprocal axes of the conventional cell."], "structure": {"cell": {"a": 5.044, "b": 5.26, "c": 10.203, "alpha": 90.66, "beta": 90.83, "gamma": 99.17}, "sites": [["Hf", "2i", 0.2154, 0.2859, 0.4804], ["Hf", "2i", 0.2183, 0.2916, 0.9786], ["Hf", "2i", 0.2201, 0.794, 0.7704], ["Ti", "2i", 0.2484, 0.7938, 0.2731], ["O", "2i", 0.0391, 0.0346, 0.6243], ["O", "2i", 0.0505, 0.0217, 0.1219], ["O", "2i", 0.0613, 0.533, 0.6248], ["O", "2i", 0.0633, 0.5293, 0.1342], ["O", "2i", 0.4273, 0.6471, 0.407], ["O", "2i", 0.426, 0.6567, 0.9168], ["O", "2i", 0.4337, 0.137, 0.3383], ["O", "2i", 0.4449, 0.16, 0.8323]], "relaxed_in": "r²SCAN", "starting_structure": "an ordered model of a disordered alloy, made by putting other elements into a structure from the Materials Project or the Crystallography Open Database and relaxing it with the learned potential PET-OMat"}, "values": {"band_gap_eV": 4.59, "gap_type": "indirect", "valence_top_at": "Γ", "conduction_bottom_at": "near k = (0.12, 0.33, −0.39)", "least_direct_gap_eV": 4.65, "least_direct_gap_at": "Γ", "band_gap_with_spin_orbit_eV": 4.59, "least_direct_gap_with_spin_orbit_eV": 4.65}, "ground_state": {"method": "r²SCAN", "program": "dft", "energy_above_hull_meV_per_atom": 27, "band_gap_eV": 3.32, "band_gap_with_spin_orbit_eV": 3.32, "magnetic_order": "none"}, "notes_on_the_results": {"on_the_method": {"known_error": "In our tests on 35 oxides of early transition metals to which it gave over 4 eV, HSE06's gap was always wider than the measured one, mostly an edge of absorption, by 1.0 eV on average."}}, "run_times": {"this_property": ["HSE06 single point with band energies, 2 runs (24 atoms): 22 s (16 k-points, bands at 1 k-point) and 25 s (18 k-points, bands at 7 k-points) on 16 vCPUs (AMD EPYC).", "HSE06+SOC single point with band energies (24 atoms, 16 k-points, bands at 1 k-point): 4.6 min on 32 vCPUs (Intel Xeon).", "Together these used 2.6 vCPU-hours."]}}